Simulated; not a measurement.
{"formula": "C20H13Cl2N3", "space_group": "P-1", "property": "band gap", "method": {"name": "HSE06, without phonons or spin–orbit coupling, but for the values that name the coupling", "program": "dft", "known_error": ""}, "notes": ["HSE06's band edges were sought on its k-mesh, at points where the ground state's bands lie at or near their edges, and where its own levels pointed to a narrower gap. So a place that symmetry doesn't fix is usually taken from those bands, and is only rough.", "Coordinates of k are in the reciprocal axes of the conventional cell."], "values": {"band_gap_eV": 3.92, "gap_type": "indirect", "valence_top_at": "Γ", "conduction_bottom_at": "near k = (0.45, 0.25, −0.3)", "least_direct_gap_eV": 4.02, "least_direct_gap_at": "Γ", "band_gap_with_spin_orbit_eV": 3.92}, "structure": {"cell": {"a": 5.716, "b": 11.703, "c": 12.437, "alpha": 107.68, "beta": 91.06, "gamma": 91.51}, "sites": [["C", "2i", 0.0053, 0.283, 0.0358], ["C", "2i", 0.022, 0.1663, 0.7124], ["C", "2i", 0.0598, 0.1422, 0.1381], ["C", "2i", 0.0803, 0.2148, 0.5086], ["C", "2i", 0.1155, 0.8497, 0.4747], ["C", "2i", 0.1436, 0.2393, 0.106], ["C", "2i", 0.1472, 0.8741, 0.3732], ["C", "2i", 0.1613, 0.9101, 0.8959], ["C", "2i", 0.2198, 0.2325, 0.6981], ["C", "2i", 0.2154, 0.7698, 0.0022], ["C", "2i", 0.2469, 0.2558, 0.5951], ["C", "2i", 0.2682, 0.5295, 0.3113], ["C", "2i", 0.2975, 0.8652, 0.9663], ["C", "2i", 0.2801, 0.4464, 0.3705], ["C", "2i", 0.3431, 0.6142, 0.7075], ["C", "2i", 0.352, 0.5307, 0.7665], ["C", "2i", 0.3532, 0.7298, 0.083], ["C", "2i", 0.4005, 0.2684, 0.7876], ["C", "2i", 0.4545, 0.5409, 0.2445], ["C", "2i", 0.4745, 0.3753, 0.3617], ["H", "2i", 0.0029, 0.1454, 0.7908], ["H", "2i", 0.0703, 0.3574, 0.0086], ["H", "2i", 0.1044, 0.2294, 0.4276], ["H", "2i", 0.1206, 0.5873, 0.3183], ["H", "2i", 0.1379, 0.4381, 0.4245], ["H", "2i", 0.1949, 0.672, 0.717], ["H", "2i", 0.224, 0.9851, 0.8691], ["H", "2i", 0.2113, 0.5205, 0.8204], ["H", "2i", 0.3002, 0.9255, 0.3623], ["H", "2i", 0.3163, 0.2782, 0.1339], ["H", "2i", 0.4021, 0.3036, 0.5809], ["H", "2i", 0.4693, 0.9048, 0.9954], ["H", "2i", 0.5158, 0.69, 0.5928], ["N", "2i", 0.2947, 0.6309, 0.1096], ["N", "2i", 0.46, 0.2063, 0.8565], ["N", "2i", 0.4539, 0.6329, 0.1918], ["Cl", "2i", 0.2406, 0.0824, 0.2197], ["Cl", "2i", 0.3193, 0.9028, 0.585]], "relaxed_in": "r²SCAN+rVV10", "starting_structure": "a measured one from the Crystallography Open Database"}, "ground_state": {"method": "r²SCAN+rVV10", "program": "dft", "energy_above_hull_meV_per_atom": 290, "band_gap_eV": 3.19, "magnetic_order": "none"}, "notes_on_the_results": {"notes": ["Spin–orbit coupling doesn't change the gap in r²SCAN on this structure, and so is taken not to change HSE06's.", "The remaining notes are on the crystal's structure and ground state.", "Its volume ends 7% smaller than in the measured structure from which it began. The calculation leaves out thermal and zero-point expansion."]}, "run_times": {"this_property": ["HSE06 single point with band energies (76 atoms, 8 k-points, bands at 6 k-points): 62 s on 32 vCPUs (Intel Xeon).", "r²SCAN single point, 2 runs (76 atoms): 23 s (16 k-points) and 51 s (60 k-points) on 16 vCPUs (Intel Xeon).", "r²SCAN single point with band energies, 3 runs (76 atoms, 16 k-points): from 19 s (bands at 15 k-points) to 71 s (bands at 86 k-points) on 16 vCPUs (Intel Xeon), summing to 2.4 min.", "r²SCAN+SOC single point with band energies (76 atoms, 16 k-points, with a search for the band edges over many further k-points): 62 s on 16 vCPUs (Intel Xeon).", "Together these used 1.8 vCPU-hours.", "Of these, the runs added for a study of the band edges with spin–orbit coupling (methods run: r²SCAN, r²SCAN+SOC) used 74 vCPU-minutes.", "A calculation may also rest on runs that weren't added for it."]}}